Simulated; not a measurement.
{"material": "PbHfO₃/Ba₀.₅Sr₀.₅HfO₃ on Ba₀.₅Sr₀.₅HfO₃(001)", "family": "junctions of perovskite oxides", "design": {"substrate": "Ba0.5Sr0.5HfO3", "face": "001", "first": "PbHfO3", "second": "Ba0.5Sr0.5HfO3"}, "junction": "PbHfO₃/Ba₀.₅Sr₀.₅HfO₃ on Ba₀.₅Sr₀.₅HfO₃(001)", "structure": "perovskite", "substrate": "Ba₀.₅Sr₀.₅HfO₃", "face": "(001)", "method": {"program": "dft", "version": "0.2.0 for most permittivities and relaxations of superlattices", "settings": "PAW at 520 eV. Each layer is relaxed in r²SCAN as a strained bulk crystal. Its band edges are those of a dielectric-dependent hybrid, which is PBE0 with its share of exact exchange set once to the inverse of the layer's electronic permittivity in r²SCAN. r²SCAN adds the shifts from a finer k-mesh and from spin–orbit coupling. The potentials at the atoms of an r²SCAN superlattice line up the two layers, whose middles are held while the interfaces relax, and the barriers are the mean of its two interfaces'."}, "check_against_measurements": {"summary": "The barrier for holes was compared with five measured junctions (Schafranek et al., 2011; Treske et al., 2015; Baniecki et al., 2017; Kim et al., 2019; Hoffmann et al., 2026), which are too few for a verdict. Two of the five are photoemission values that their authors think 0.3 and 0.4 eV too small, and two more junctions were left out since laboratories disagree. Its mean error was 0.58 eV in a value, more than the measured values' mean size of 0.34 eV, and 0.43 eV in a change between two junctions, which beats predicting no change (0.73 eV) only through one of the five. Two barriers calculated as 1.1 eV were measured as 0.16 and 0.30 eV, and one calculated as −0.54 eV as 0.15 eV. HSE06, which hadn't been chosen beforehand, did better on the same five, with 0.37 eV in a value and 0.16 eV in a change. The barrier for electrons did worse than predicting no change, with a mean error of 1.2 eV on six junctions, whose values were derived from valence offsets and gaps, or from tunnelling fits that their authors call underestimates (Kim et al., 2017 and 2019; Cho et al., 2021). Alloys and the gaps are unchecked.", "properties": {"barrier for holes": {"bar": "missed, with too few cases, an error in a change of 0.43 eV, against a bar of 0.35 and 0.73 for predicting no change, and an error in a value of 0.58 eV, against a bar of 0.17", "least_change_taken_as_resolved": "0.75 eV"}}, "failed": {"barrier for electrons": "an error in a change of 0.83 eV, against a bar of 0.13 and 0.27 for predicting no change"}}, "warnings": "An alloy is one small ordered cell, the interfaces are undoped, and the atoms don't vibrate. Whether a layer could be grown, or would relax its strain, separate or take another structure, is untested. Each bulk layer keeps a centre of inversion, so a ferroelectric is calculated unpolarised. The superlattice's free planes can polarise. In five junctions with a titanate, barring their moves in the plane changed the r²SCAN line-up by up to 0.05 eV. Relaxed in the DFT code's r²SCAN, eleven alloys' lattice constants lay from 0.1% below to 0.8% above the interpolated ones, so an alloy's strains can be out by that much. Two B cations in equal amounts are in rock-salt order, whose gap may be far from a random alloy's. The layers share an AO plane at one interface and a BO₂ plane at the other, and the barriers are the mean of the two. Those planes leave no charge even where the cations' valences differ, so any electron gas is left out.", "definitions": "The barrier for electrons is the second layer's conduction edge less the first's, and that for holes is the first's valence edge less the second's. Of the four methods, the last is the result, and the only one that the check against measurements speaks of. The substrate only sets the lattice in the plane. Strain is positive under tension, against a lattice that in an alloy is interpolated linearly between calculated ones.", "barriers_from_the_first_layer_into_the_second_eV": {"r²SCAN": {"electrons": 0.931, "holes": 0.547}, "HSE06": {"electrons": 1.091, "holes": 0.824}, "dielectric-dependent hybrid": {"electrons": 1.271, "holes": 1.122}, "that hybrid with spin–orbit coupling": {"electrons": 1.567, "holes": 1.116}}, "calculated_alignment": "straddling (type I)", "layers": [{"material": "PbHfO₃", "is_an_ordered_model_of_an_alloy": false, "strains_along_the_cell_vectors_in_the_plane_percent": [0.52, 0.52], "principal_strains_in_the_plane_percent": [0.52, 0.52], "strain_along_the_growth_percent": -0.56, "mean_bonds_A": {"Hf–O": 2.092}, "mean_B_O_B_angles_degrees": {"in the plane": 160.2, "across the plane": 158.3}, "electronic_permittivity_r2scan": 5.76, "share_of_exact_exchange": 0.174, "orbitals_of_the_edges_r2scan": {"valence": {"O 2p": 0.768, "Pb 6s": 0.222, "Pb 6p": 0.006}, "conduction": {"O 2s": 0.148, "O 2p": 0.058, "Hf 5s": 0.01, "Hf 6s": 0.006, "Hf 5d": 0.058, "Pb 6p": 0.721}}, "gap_eV": {"r²SCAN": 2.94, "HSE06": 3.508, "dielectric-dependent hybrid": 3.664, "that hybrid with spin–orbit coupling": 3.318}, "structure_before_relaxing_A": {"symbols": ["O", "O", "O", "O", "O", "O", "O", "O", "O", "O", "O", "O", "Hf", "Hf", "Hf", "Hf", "Pb", "Pb", "Pb", "Pb"], "cell": [[5.844, 0.0, 0.0], [0.0, 5.844, 0.0], [0.0, 0.0, 8.19665]], "positions": [[1.3149, 1.6071, -0.204922], [4.2369, 1.3149, 0.204922], [1.6071, 4.5291, -0.204922], [4.5291, 4.2369, 0.204922], [0.292192, 0.0, 2.049162], [2.629808, 2.922, 2.049162], [1.3149, 1.6071, 4.303247], [4.2369, 1.3149, 3.893403], [1.6071, 4.5291, 4.303247], [4.5291, 4.2369, 3.893403], [-0.292192, 0.0, 6.147487], [3.214192, 2.922, 6.147487], [0.0, 0.0, 0.0], [2.922, 2.922, 0.0], [0.0, 0.0, 4.098325], [2.922, 2.922, 4.098325], [2.922, 0.0, 2.049162], [0.0, 2.922, 2.049162], [2.922, 0.0, 6.147487], [0.0, 2.922, 6.147487]]}, "structure_after_relaxing_A": {"symbols": ["O", "O", "O", "O", "O", "O", "O", "O", "O", "O", "O", "O", "Hf", "Hf", "Hf", "Hf", "Pb", "Pb", "Pb", "Pb"], "cell": [[5.844, 0.0, 0.0], [0.0, 5.844, 0.0], [0.0, 0.0, 8.175988]], "positions": [[1.325323, 1.595299, 7.870878], [4.247323, 1.326701, 0.305109], [1.596677, 4.517299, 7.870878], [4.518677, 4.248701, 0.305109], [0.39108, 0.02289, 2.043997], [2.53092, 2.94489, 2.043997], [1.325323, 1.595299, 4.393103], [4.247323, 1.326701, 3.782885], [1.596677, 4.517299, 4.393103], [4.518677, 4.248701, 3.782885], [5.45292, -0.02289, 6.131991], [3.31308, 2.89911, 6.131991], [0.0, -0.0, -0.0], [2.922, 2.922, -0.0], [0.0, -0.0, 4.087994], [2.922, 2.922, 4.087994], [2.983766, -0.036889, 2.043997], [-0.061766, 2.885111, 2.043997], [2.860234, 0.036889, 6.131991], [0.061766, 2.958889, 6.131991]]}}, {"material": "Ba₀.₅Sr₀.₅HfO₃", "is_an_ordered_model_of_an_alloy": true, "strains_along_the_cell_vectors_in_the_plane_percent": [0.0, 0.0], "principal_strains_in_the_plane_percent": [0.0, 0.0], "strain_along_the_growth_percent": 0.06, "mean_bonds_A": {"Hf–O": 2.083}, "mean_B_O_B_angles_degrees": {"in the plane": 167.6, "across the plane": 164.3}, "electronic_permittivity_r2scan": 4.21, "share_of_exact_exchange": 0.237, "orbitals_of_the_edges_r2scan": {"valence": {"O 2p": 0.997}, "conduction": {"O 2p": 0.016, "Hf 5d": 0.984}}, "gap_eV": {"r²SCAN": 4.418, "HSE06": 5.423, "dielectric-dependent hybrid": 6.058, "that hybrid with spin–orbit coupling": 6.0}, "structure_before_relaxing_A": {"symbols": ["O", "O", "O", "O", "O", "O", "O", "O", "O", "O", "O", "O", "Hf", "Hf", "Hf", "Hf", "Ba", "Sr", "Ba", "Sr"], "cell": [[5.844, 0.0, 0.0], [0.0, 5.844, 0.0], [0.0, 0.0, 8.264]], "positions": [[1.3149, 1.6071, -0.206617], [4.2369, 1.3149, 0.206617], [1.6071, 4.5291, -0.206617], [4.5291, 4.2369, 0.206617], [0.292177, 0.0, 2.066], [2.629823, 2.922, 2.066], [1.3149, 1.6071, 4.338617], [4.2369, 1.3149, 3.925383], [1.6071, 4.5291, 4.338617], [4.5291, 4.2369, 3.925383], [-0.292177, 0.0, 6.198], [3.214177, 2.922, 6.198], [0.0, 0.0, 0.0], [2.922, 2.922, 0.0], [0.0, 0.0, 4.132], [2.922, 2.922, 4.132], [2.922, 0.0, 2.066], [0.0, 2.922, 2.066], [2.922, 0.0, 6.198], [0.0, 2.922, 6.198]]}, "structure_after_relaxing_A": {"symbols": ["O", "O", "O", "O", "O", "O", "O", "O", "O", "O", "O", "O", "Hf", "Hf", "Hf", "Hf", "Ba", "Sr", "Ba", "Sr"], "cell": [[5.844, 0.0, 0.0], [0.0, 5.844, 0.0], [0.0, 0.0, 8.269036]], "positions": [[1.339058, 1.582951, 7.994732], [4.294497, 1.372496, 0.001668], [1.549503, 4.471504, 8.267368], [4.504942, 4.261049, 0.274304], [0.161336, 0.234651, 2.067259], [2.685296, 2.762743, 2.067259], [1.339058, 1.582951, 4.408822], [4.294497, 1.372496, 4.13285], [1.549503, 4.471504, 4.136186], [4.504942, 4.261049, 3.860214], [5.682664, -0.234651, 6.201777], [3.158704, 3.081257, 6.201777], [-0.0, -0.0, 0.0], [2.922, 2.922, 0.0], [-0.0, -0.0, 4.134518], [2.922, 2.922, 4.134518], [2.949366, -0.027577, 2.067259], [0.038569, 2.882416, 2.067259], [2.894634, 0.027577, 6.201777], [-0.038569, 2.961584, 6.201777]]}}], "superlattice": {"thicknesses_A": {"Ba₀.₅Sr₀.₅HfO₃": 22.7, "PbHfO₃": 26.6}, "atoms_held": [1, 3, 6, 8, 11, 14, 17, 20, 23, 26, 29, 31, 34, 36, 39, 42, 45, 48, 51, 53, 56, 59, 63, 66, 70, 73, 76, 79, 82, 85, 89, 92, 95, 98, 102, 105, 108, 111, 115, 118], "structure_before_relaxing_A": {"symbols": ["O", "O", "O", "O", "O", "O", "O", "O", "O", "O", "O", "O", "O", "O", "O", "O", "O", "O", "O", "O", "O", "O", "O", "O", "O", "O", "O", "O", "O", "O", "O", "O", "O", "Hf", "Hf", "Hf", "Hf", "Hf", "Hf", "Hf", "Hf", "Hf", "Hf", "Hf", "Ba", "Ba", "Ba", "Sr", "Sr", "Sr", "Ba", "Ba", "Sr", "Sr", "Sr", "O", "O", "O", "O", "O", "O", "O", "O", "O", "O", "O", "O", "O", "O", "O", "O", "O", "O", "O", "O", "O", "O", "O", "O", "O", "O", "O", "O", "O", "O", "O", "O", "O", "O", "O", "O", "O", "O", "O", "Hf", "Hf", "Hf", "Hf", "Hf", "Hf", "Hf", "Hf", "Hf", "Hf", "Hf", "Hf", "Hf", "Pb", "Pb", "Pb", "Pb", "Pb", "Pb", "Pb", "Pb", "Pb", "Pb", "Pb", "Pb", "Pb"], "cell": [[5.844, 0.0, 0.0], [0.0, 5.844, 0.0], [0.0, 0.0, 49.31181]], "positions": [[1.339058, 1.582951, 49.037506], [1.339058, 1.582951, 7.994732], [1.339058, 1.582951, 16.263768], [4.294497, 1.372496, 8.270704], [4.294497, 1.372496, 16.53974], [1.549503, 4.471504, 49.310142], [1.549503, 4.471504, 8.267368], [1.549503, 4.471504, 16.536404], [4.504942, 4.261049, 8.54334], [4.504942, 4.261049, 16.812376], [0.161336, 0.234651, 2.067259], [0.161336, 0.234651, 10.336295], [0.161336, 0.234651, 18.605331], [2.685296, 2.762743, 2.067259], [2.685296, 2.762743, 10.336295], [2.685296, 2.762743, 18.605331], [1.339058, 1.582951, 4.408822], [1.339058, 1.582951, 12.677858], [1.339058, 1.582951, 20.946894], [4.294497, 1.372496, 4.13285], [4.294497, 1.372496, 12.401886], [4.294497, 1.372496, 20.670922], [1.549503, 4.471504, 4.136186], [1.549503, 4.471504, 12.405222], [1.549503, 4.471504, 20.674258], [4.504942, 4.261049, 3.860214], [4.504942, 4.261049, 12.12925], [4.504942, 4.261049, 20.398286], [5.682664, 5.609349, 6.201777], [5.682664, 5.609349, 14.470813], [3.158704, 3.081257, 6.201777], [3.158704, 3.081257, 14.470813], [3.158704, 3.081257, 22.739849], [0.0, 0.0, -0.0], [0.0, 0.0, 8.269036], [0.0, 0.0, 16.538072], [2.922, 2.922, 8.269036], [2.922, 2.922, 16.538072], [0.0, 0.0, 4.134518], [0.0, 0.0, 12.403554], [0.0, 0.0, 20.67259], [2.922, 2.922, 4.134518], [2.922, 2.922, 12.403554], [2.922, 2.922, 20.67259], [2.949366, 5.816423, 2.067259], [2.949366, 5.816423, 10.336295], [2.949366, 5.816423, 18.605331], [0.038569, 2.882416, 2.067259], [0.038569, 2.882416, 10.336295], [0.038569, 2.882416, 18.605331], [2.894634, 0.027577, 6.201777], [2.894634, 0.027577, 14.470813], [5.805431, 2.961584, 6.201777], [5.805431, 2.961584, 14.470813], [5.805431, 2.961584, 22.739849], [1.325323, 1.595299, 24.478736], [1.325323, 1.595299, 32.654724], [1.325323, 1.595299, 40.830712], [4.247323, 1.326701, 25.088955], [4.247323, 1.326701, 33.264943], [4.247323, 1.326701, 41.440931], [4.247323, 1.326701, 0.305109], [1.596677, 4.517299, 24.478736], [1.596677, 4.517299, 32.654724], [1.596677, 4.517299, 40.830712], [4.518677, 4.248701, 25.088955], [4.518677, 4.248701, 33.264943], [4.518677, 4.248701, 41.440931], [4.518677, 4.248701, 0.305109], [0.39108, 0.02289, 26.827843], [0.39108, 0.02289, 35.003831], [0.39108, 0.02289, 43.179819], [2.53092, 2.94489, 26.827843], [2.53092, 2.94489, 35.003831], [2.53092, 2.94489, 43.179819], [1.325323, 1.595299, 29.176949], [1.325323, 1.595299, 37.352937], [1.325323, 1.595299, 45.528925], [4.247323, 1.326701, 28.566731], [4.247323, 1.326701, 36.742719], [4.247323, 1.326701, 44.918707], [1.596677, 4.517299, 29.176949], [1.596677, 4.517299, 37.352937], [1.596677, 4.517299, 45.528925], [4.518677, 4.248701, 28.566731], [4.518677, 4.248701, 36.742719], [4.518677, 4.248701, 44.918707], [5.45292, 5.82111, 22.739849], [5.45292, 5.82111, 30.915837], [5.45292, 5.82111, 39.091825], [5.45292, 5.82111, 47.267813], [3.31308, 2.89911, 30.915837], [3.31308, 2.89911, 39.091825], [3.31308, 2.89911, 47.267813], [0.0, 0.0, 24.783846], [0.0, 0.0, 32.959834], [0.0, 0.0, 41.135822], [2.922, 2.922, 24.783846], [2.922, 2.922, 32.959834], [2.922, 2.922, 41.135822], [2.922, 2.922, 0.0], [0.0, 0.0, 28.87184], [0.0, 0.0, 37.047828], [0.0, 0.0, 45.223816], [2.922, 2.922, 28.87184], [2.922, 2.922, 37.047828], [2.922, 2.922, 45.223816], [2.983766, 5.807111, 26.827843], [2.983766, 5.807111, 35.003831], [2.983766, 5.807111, 43.179819], [5.782234, 2.885111, 26.827843], [5.782234, 2.885111, 35.003831], [5.782234, 2.885111, 43.179819], [2.860234, 0.036889, 22.739849], [2.860234, 0.036889, 30.915837], [2.860234, 0.036889, 39.091825], [2.860234, 0.036889, 47.267813], [0.061766, 2.958889, 30.915837], [0.061766, 2.958889, 39.091825], [0.061766, 2.958889, 47.267813]]}, "structure_after_relaxing_A": {"symbols": ["O", "O", "O", "O", "O", "O", "O", "O", "O", "O", "O", "O", "O", "O", "O", "O", "O", "O", "O", "O", "O", "O", "O", "O", "O", "O", "O", "O", "O", "O", "O", "O", "O", "Hf", "Hf", "Hf", "Hf", "Hf", "Hf", "Hf", "Hf", "Hf", "Hf", "Hf", "Ba", "Ba", "Ba", "Sr", "Sr", "Sr", "Ba", "Ba", "Sr", "Sr", "Sr", "O", "O", "O", "O", "O", "O", "O", "O", "O", "O", "O", "O", "O", "O", "O", "O", "O", "O", "O", "O", "O", "O", "O", "O", "O", "O", "O", "O", "O", "O", "O", "O", "O", "O", "O", "O", "O", "O", "O", "Hf", "Hf", "Hf", "Hf", "Hf", "Hf", "Hf", "Hf", "Hf", "Hf", "Hf", "Hf", "Hf", "Pb", "Pb", "Pb", "Pb", "Pb", "Pb", "Pb", "Pb", "Pb", "Pb", "Pb", "Pb", "Pb"], "cell": [[5.844, 0.0, 0.0], [0.0, 5.844, 0.0], [0.0, 0.0, 49.31181]], "positions": [[1.407719, 1.536876, 49.069659], [1.339058, 1.582951, 7.994732], [1.338177, 1.58035, 16.269112], [4.294497, 1.372496, 8.270704], [4.301353, 1.380334, 16.596744], [1.57222, 4.482219, 49.181759], [1.549503, 4.471504, 8.267368], [1.551235, 4.47277, 16.486149], [4.504942, 4.261049, 8.54334], [4.499188, 4.261431, 16.805099], [0.237155, 0.151576, 2.075245], [0.161336, 0.234651, 10.336295], [0.221073, 0.16867, 18.60737], [2.606183, 2.837407, 2.070907], [2.685296, 2.762743, 10.336295], [2.628967, 2.845531, 18.612636], [1.34638, 1.564761, 4.4066], [1.339058, 1.582951, 12.677858], [1.323838, 1.628033, 20.921735], [4.311489, 1.389668, 4.063982], [4.294497, 1.372496, 12.401886], [4.322973, 1.403489, 20.533504], [1.534066, 4.455977, 4.224934], [1.549503, 4.471504, 12.405222], [1.601451, 4.524234, 20.847414], [4.48666, 4.267204, 3.867256], [4.504942, 4.261049, 12.12925], [4.542974, 4.254591, 20.369142], [5.65674, 5.628698, 6.205618], [5.682664, 5.609349, 14.470813], [3.175913, 3.05536, 6.202665], [3.158704, 3.081257, 14.470813], [3.277837, 3.132163, 22.725266], [-0.006483, -0.036264, 0.017088], [0.0, 0.0, 8.269036], [0.002728, -0.013582, 16.540712], [2.922, 2.922, 8.269036], [2.910574, 2.923392, 16.538245], [-0.002079, -0.01699, 4.138174], [0.0, 0.0, 12.403554], [-0.000991, 0.016084, 20.678916], [2.907197, 2.924205, 4.137276], [2.922, 2.922, 12.403554], [2.938868, 2.896533, 20.671066], [2.93404, 5.824286, 2.07338], [2.949366, 5.816423, 10.336295], [2.949083, 5.796017, 18.615109], [-0.005297, 2.826439, 2.097898], [0.038569, 2.882416, 10.336295], [0.004474, 2.844233, 18.588061], [2.897518, 0.029571, 6.204311], [2.894634, 0.027577, 14.470813], [5.808894, 2.961869, 6.201462], [5.805431, 2.961584, 14.470813], [5.841598, 3.025002, 22.679163], [1.276398, 1.645507, 24.467971], [1.325323, 1.595299, 32.654724], [1.329736, 1.591043, 40.817059], [4.239533, 1.326385, 24.943953], [4.247323, 1.326701, 33.264943], [4.255164, 1.332934, 41.417471], [4.364456, 1.431746, 0.243535], [1.619131, 4.544739, 24.497847], [1.596677, 4.517299, 32.654724], [1.589743, 4.509163, 40.856677], [4.534794, 4.23441, 25.046276], [4.518677, 4.248701, 33.264943], [4.5257, 4.242864, 41.423], [4.498351, 4.28909, 0.322973], [0.383599, -0.133567, 26.813666], [0.39108, 0.02289, 35.003831], [0.351459, 0.158028, 43.183234], [2.582676, 3.085522, 26.810263], [2.53092, 2.94489, 35.003831], [2.543069, 2.765405, 43.180125], [1.344675, 1.578232, 29.142952], [1.325323, 1.595299, 37.352937], [1.335184, 1.588037, 45.537365], [4.268405, 1.347203, 28.611597], [4.247323, 1.326701, 36.742719], [4.235212, 1.310659, 44.952689], [1.592656, 4.509263, 29.157778], [1.596677, 4.517299, 37.352937], [1.614517, 4.532192, 45.454444], [4.502839, 4.265792, 28.55459], [4.518677, 4.248701, 36.742719], [4.537329, 4.230335, 44.969644], [5.5267, 5.672976, 22.726653], [5.481646, 5.724369, 30.908058], [5.45292, 5.82111, 39.091825], [5.488946, 5.988891, 47.271477], [3.308771, 3.020794, 30.910688], [3.31308, 2.89911, 39.091825], [3.261521, 2.776325, 47.26473], [0.003297, 0.039982, 24.76075], [0.0, 0.0, 32.959834], [-0.004994, -0.016935, 41.128761], [2.899145, 2.865157, 24.758888], [2.922, 2.922, 32.959834], [2.934781, 2.948958, 41.128111], [2.95615, 2.945459, 0.019396], [-0.013371, 0.040142, 28.865215], [0.0, 0.0, 37.047828], [0.007199, -0.053423, 45.223708], [2.925634, 2.876039, 28.873375], [2.922, 2.922, 37.047828], [2.925248, 2.978708, 45.223492], [2.913776, 5.602375, 26.798621], [2.983766, 5.807111, 35.003831], [2.971479, 6.005548, 43.193703], [5.762946, 3.078478, 26.801004], [5.782234, 2.885111, 35.003831], [5.822075, 2.759713, 43.180609], [2.900704, -0.192875, 22.727791], [2.850712, -0.086991, 30.89018], [2.860234, 0.036889, 39.091825], [2.896311, 0.225712, 47.252253], [0.051336, 3.038224, 30.904005], [0.061766, 2.958889, 39.091825], [0.047025, 2.7125, 47.321928]]}}, "run_times": ["r²SCAN relaxation of a strained layer in the DFT code, 4 runs (20 atoms): 64 to 240 s each on 16 vCPUs (AMD EPYC, Intel Xeon).", "r²SCAN bands and permittivity of a strained layer in the DFT code, 2 runs (20 atoms): 103 to 123 s each on 16 vCPUs (AMD EPYC).", "r²SCAN, HSE06, dielectric-dependent hybrid and spin–orbit levels of a strained layer in the DFT code, 2 runs (20 atoms): 259 to 334 s each on 16 vCPUs (AMD EPYC, Intel Xeon).", "r²SCAN relaxation of the superlattice (120 atoms): 432 s on 16 vCPUs (Intel Xeon)."]}